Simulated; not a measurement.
{"formula": "HfAuZn", "space_group": "P-6m2", "property": "orbital make-up of the electronic states", "method": {"name": "r²SCAN, with Löwdin's projections of the states", "program": "our DFT code", "known_error": "In our tests on 61 crystals, our DFT code and VASP agreed within 0.05 eV on a centre and 1 point on a share nine times in ten, but another choice of orbitals often changes a share by 10 to 60% of itself, and typically moves a centre by 0.1 eV, or by 0.3 for an early metal's d and 0.7 for a metal's p."}, "notes": ["Our DFT code projects the states on free atoms' orbitals, made orthogonal by Löwdin's method, and our own script averages over energy, so counts and shares are approximate.", "A shell's centre is the mean energy of the middle 80% of its filled states, over all its element's atoms, and its marks are the means around their 10% and 90% points. Its count includes its share of the bonds, so a formally empty shell has one too.", "In our tests against measurement (in arXiv:1505.05245 and arXiv:2007.11150), r²SCAN put the d states of Zn and Cd 1.6 to 3.2 eV too high.", "Energies are from the Fermi level, and states are counted down to −12 eV, or −17 for Hf 5d and Zn 3d. A shell may have gaps between its marks, so its centre is a mean and needn't be a level. Weight in a distant band can pull a mark far out, and the centre too.", "Densities of states are of both spins, and are converged to about 5%, except beside narrow peaks and in dips. Those at the Fermi level are averaged over about 0.1 eV, so beside a steep edge they take in its tail.", "The rest of the states lies in shells that aren't named, such as most elements' outer s, or in no orbital, as between the atoms. Most metals' empty p shells aren't projected on, so their neighbours' counts and shares take in part of that weight.", "These states are calculated without spin–orbit coupling, which would split Au 5d and Hf 5d."], "structure": {"cell": {"a": 4.47, "c": 3.019}, "sites": [["Hf", "1a", 0, 0, 0], ["Au", "1d", "1/3", "2/3", 0.5], ["Zn", "1f", "2/3", "1/3", 0.5]], "relaxed_in": "r²SCAN", "starting_structure": "a calculated one from the Alexandria database"}, "values": {"filled_shells": {"Hf 5d": {"electrons_per_atom": 3.4, "centre_eV": -2.45, "lower_mark_eV": -6.6, "upper_mark_eV": -0.3}, "Au 5d": {"electrons_per_atom": 9.6, "centre_eV": -5.39, "lower_mark_eV": -6.9, "upper_mark_eV": -3.9}, "Zn 3d": {"electrons_per_atom": 9.9, "centre_eV": -7.59, "lower_mark_eV": -7.9, "upper_mark_eV": -6.6}}, "states_at_the_fermi_level_per_eV_per_atom": 0.6, "mean_states_per_eV_per_atom_in_ranges_from_the_fermi_level": {"−1.5 to 0 eV": 0.58, "−0.3 to 0 eV": 0.62, "0 to 0.3 eV": 0.58, "0 to 1.5 eV": 0.44}, "shares_at_the_fermi_level_percent": {"Hf 5d": 66, "Au 5d": 6, "Zn 3d": 1, "the rest": 27}, "states_at_the_fermi_level_per_eV_per_atom_of_its_element": {"Hf 5d": 1.19, "Au 5d": 0.1, "Zn 3d": 0.014}}, "ground_state": {"method": "r²SCAN", "program": "our DFT code", "energy_above_hull_meV_per_atom": 50, "magnetic_order": "none"}, "notes_on_the_results": {"notes": ["Within 1.5 eV of the Fermi level the density of states, per eV and atom and averaged over about 0.1 eV, is highest (0.71) at −1.30 eV. It stays above half of that from −1.73 to +0.72 eV, which reaches beyond those 1.5 eV. Within 1.5 eV of the Fermi level it is lowest (0.26) at +1.00 eV.", "The remaining notes are on the crystal's structure and ground state.", "The crystal lies 50 meV per atom above another structure of this formula, one from OQMD in space group P-62m."]}, "run_times": {"this_property": ["Our DFT code, r²SCAN single point with density of states (3 atoms, 972 k-points, 6,358-point k-mesh for the density of states): 43 s on 4 vCPUs (Intel Xeon)."]}}